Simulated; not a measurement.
{"formula": "Cu2WO4", "space_group": "P-1", "property": "point defect", "of": {"defect": "Cl on O's site", "site": ["O", "2i", 0.489, 0.4536, 0.658]}, "method": {"name": "HSE06 supercell at one k-point, with the atoms held where r²SCAN left them after a search in PBEsol, and corrected for its size", "program": "VASP 6.6.1, with our DFT code for the band gap and the permittivities, and pydefect 0.10.1 for the correction", "known_error": "Twenty donors' levels were 0.13 eV from measured ones on average, but the eight deeper than 0.1 eV were 0.3 off and the worst 1.2."}, "notes": ["Only the nearest neighbours are listed, so longer bonds may be left out.", "The remaining notes are on the crystal's structure and ground state.", "r²SCAN binds monovalent Cu in oxides too weakly against divalent Cu and the metal, by about 0.1 eV for each Cu atom in our test against measurement. So it makes Cu₂O unstable against CuO and Cu, though the real one is stable.", "r²SCAN puts Cu's and Ag's filled d levels too high, so such a compound's gap is typically 0.8 to 1.5 eV too narrow, and can close."], "caution": "Some of these results are doubtful; see the notes after them.", "values": {"host_band_gap_eV": 2.34, "stable_charges": [1, 0, -1], "transition_levels": [{"charges": "+1/0", "above_valence_band_eV": 0.94, "below_conduction_band_eV": 1.4}, {"charges": "0/-1", "above_valence_band_eV": 1.86, "below_conduction_band_eV": 0.47}]}, "structure": {"cell": {"a": 5.861, "b": 7.89, "c": 8.142, "alpha": 110.19, "beta": 95.1, "gamma": 93}, "sites": [["Cu", "1a", 0, 0, 0], ["Cu", "1b", 0, 0, 0.5], ["Cu", "2i", 0.1283, 0.3617, 0.0481], ["Cu", "2i", 0.143, 0.2423, 0.3368], ["Cu", "2i", 0.2193, 0.7041, 0.4013], ["W", "2i", 0.3475, 0.638, 0.7747], ["W", "2i", 0.4913, 0.072, 0.8201], ["O", "2i", 0.1341, 0.6645, 0.6025], ["O", "2i", 0.1389, 0.5415, 0.8754], ["O", "2i", 0.2493, 0.0652, 0.6696], ["O", "2i", 0.2801, 0.8215, 0.2472], ["O", "2i", 0.2921, 0.9226, 0.9488], ["O", "2i", 0.4196, 0.2871, 0.0086], ["O", "2i", 0.4342, 0.1735, 0.2867], ["O", "2i", 0.489, 0.4536, 0.658]], "relaxed_in": "r²SCAN", "starting_structure": "a calculated one from the Materials Project"}, "ground_state": {"method": "r²SCAN", "program": "our DFT code", "energy_above_hull_meV_per_atom": 54, "magnetic_order": "none"}, "notes_on_the_results": {"notes": ["Charges from +1 to −1 were calculated, in a supercell of 84 atoms whose images lie 10.1 Å apart. There, at one mean-value k-point, away from Γ, VASP relaxed eleven defect structures with PBEsol, and then, with r²SCAN, the best at each charge that the defect held. A relaxation stops, often at its first step in the second functional, once it is predicted to gain under 4 meV more in the first or 8 meV in the second, and that gain is counted. One that runs out of steps may have up to 50 meV left. The size correction (after Kumagai and Oba) uses a static permittivity of 10.8 to 12.5 by axis. Of three sites it is on the one that is lowest at a charge of +1, by 0.11 and 0.89 eV in PBEsol. Its other charges were started only there, and on another site its levels may differ. Of the eight sites that O has, only three were calculated.", "VASP then ran HSE06 on three of the defect's structures and on the perfect cell, with the atoms held. Those are the states that were stable in r²SCAN or might become so, and the hybrid hasn't tested any other charge. The valence-band top is the perfect cell's highest level, moved by r²SCAN's step from its k-point to the true top, and the gap of 2.3 eV is HSE06's by our DFT code. These values leave out spin–orbit coupling, which narrows the ground state's gap by 0.05 eV.", "As the Fermi level rises through the gap, the defect's charge goes from +1 to 0, then −1. (+1/0) lies 0.94 eV above the valence-band top and 1.40 eV below the conduction-band bottom. (0/−1) lies 1.86 eV above the valence-band top and 0.47 eV below the conduction-band bottom.", "Counting from the valence-band top, the study from r²SCAN's energies, in the same gap, has (+1/0) at 1.26 eV; (0/−1) at 1.87 eV.", "At a charge of +1, it has 1 W at 2.34 Å and 2 Cu at 2.51 to 2.83 Å, where O had 1 W at 1.74 Å and 1 Cu at 2.16 Å. At a charge of 0, with one unpaired electron and 79% of the atoms' spin on one W, it has 1 W at 2.34 Å, 2 Cu at 2.51 to 2.65 Å and 1 O at 2.82 Å, where O had 1 W at 1.74 Å and 1 Cu at 2.16 Å, and lies 0.4 Å off the site. At a charge of −1, it has 1 W at 2.37 Å and 2 Cu at 2.45 to 2.79 Å, where O had 1 W at 1.74 Å and 1 Cu at 2.16 Å.", "The remaining notes are on the crystal's structure and ground state.", "Learned potentials relaxed some other structures of this formula and put them higher, and DFT didn't calculate them, so one may still be lower."]}, "run_times": {"this_property": ["Our DFT code, r²SCAN single point (28 atoms, 36 k-points): 11 s on 16 vCPUs (AMD EPYC).", "Our DFT code, HSE06 single point with band energies (28 atoms, 48 k-points, bands at 4 k-points): 4.4 min on 32 vCPUs (AMD EPYC).", "Our DFT code, r²SCAN single point with band energies (28 atoms, 60 k-points, bands at 4 k-points): 11 s on 16 vCPUs (AMD EPYC).", "Our DFT code, r²SCAN DFPT Γ-point phonons, permittivity and Born charges with their ground state (28 atoms, 72 k-points, further k-points of its own for the field's response): 3.0 min on 16 vCPUs (AMD EPYC).", "pydefect, finite-size charge corrections, 12 runs: 2 to 3 s each on 4 vCPUs, summing to 29 s.", "Its runs, timed or not, include those on the perfect crystal, and the semilocal search for the defect's structures."]}}